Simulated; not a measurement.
{"formula": "LaPd3Ge2", "space_group": "C2/m", "property": "plasma frequency and Fermi velocity", "method": {"name": "r²SCAN", "program": "The DFT code and BoltzTraP2 26.3.1", "known_error": "In our tests on 28 metals, its plasma frequencies missed the measured ones by 13% in the median and were mostly too high, most of all in the magnets Fe and FeSn, at 1.7 and 2.6 times the measured."}, "notes": ["BoltzTraP2 interpolated the bands from 4129 irreducible k-points. The sums over the Fermi surface are at 300 K, without spin–orbit coupling. The plasma frequency is Drude's, unscreened. All electrons are taken to have one mean free path λ, which isn't calculated. Correlations that make electrons heavier are left out."], "values": {"plasma_frequency_eV": 2.68, "rms_fermi_velocity_1e5_m_per_s": 3.44, "resistivity_times_mean_free_path_1e-16_ohm_m2": 26.1, "lowest_plasma_frequency_eV": 2.32, "highest_plasma_frequency_eV": 3.1, "resistivity_times_mean_free_path_along_best_axis_1e-16_ohm_m2": 20.4, "resistivity_times_mean_free_path_along_worst_axis_1e-16_ohm_m2": 32.2}, "structure": {"cell": {"a": 16.79, "b": 4.132, "c": 10.138, "beta": 108.45}, "sites": [["La", "2a", 0, 0, 0], ["La", "4i", 0.1542, 0, 0.6963], ["Pd", "2d", 0, 0.5, 0.5], ["Pd", "4i", 0.0445, 0, 0.3345], ["Pd", "4i", 0.2189, 0, 0.3924], ["Pd", "4i", 0.3212, 0, 0.0359], ["Pd", "4i", 0.3731, 0, 0.7994], ["Ge", "4i", 0.2001, 0, 0.1307], ["Ge", "4i", 0.3628, 0, 0.5507], ["Ge", "4i", 0.4661, 0, 0.2247]], "relaxed_in": "r²SCAN", "starting_structure": "a calculated one from the Alexandria database"}, "ground_state": {"method": "r²SCAN", "program": "dft", "energy_above_hull_meV_per_atom": 0, "magnetic_order": "none"}, "notes_on_the_results": {"notes": ["The plasma frequency is 3.10 eV along b, 2.57 at 4° from [101] and 2.32 at 21° from c, with a root mean square of 2.68. On their own k-mesh, these sums have 0.43 states per eV and atom at the Fermi level.", "The resistivity times λ is 20.4 × 10⁻¹⁶ Ω m² along b, 28.5 at 17° from [101] and 32.2 at 12° from [10−1], with a harmonic mean of 26.1."]}, "run_times": {"this_property": ["r²SCAN single point with band energies, 15 runs (18 atoms, 144 k-points): from 21 s (bands at 64 k-points) to 2.2 min (bands at 688 k-points) on 16 vCPUs, summing to 17 min.", "BoltzTraP2, band interpolation and Boltzmann transport, 4 runs (18 atoms, 9 bands): from 2 s (64 irreducible k-points) to 8 s (1,357 irreducible k-points) on 4 vCPUs (Intel Xeon), summing to 16 s.", "BoltzTraP2, band interpolation and Boltzmann transport (18 atoms, 9 bands, 4,129 irreducible k-points): 42 s on 32 vCPUs (AMD EPYC).", "Together these used 5.0 vCPU-hours."]}}